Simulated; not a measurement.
{"formula": "MgHf5N6", "space_group": "C2/m", "property": "relaxed structure and formation energy", "method": {"name": "r²SCAN", "program": "dft", "known_error": "On compounds other than oxides and halides in our tests, it missed measured formation enthalpies by 0.06 eV per atom and volumes by 1.6% on average. Its competing phases and elements may have used any of our builds. Put on one zero, their energies agreed within 0.13 meV per atom in nine of ten, but about one magnetic run in fifty ended in another state."}, "notes": ["A learned potential took the relaxation's first steps, and DFT finished it. No distortion of lower symmetry was looked for, except any that an order of spins or orbitals brings, so the crystal may be unstable against one.", "The values with spin–orbit coupling rest on a further run, with no atom moved. All the others leave it out.", "The hull is built from a list of measured and predicted phases of these elements, in the same method. Most of those were relaxed by a learned potential and then loosely by DFT, which in a few left the potential's cell as it was.", "In our tests the cohesive energies of 22 transition metals missed by 0.4 eV per atom on average, and a compound carries its elements' errors in proportion.", "The states at the Fermi level are averaged over about 0.1 eV.", "A label such as Hf1 counts that element's sites, in the structure's order.", "The formation energy is relative to hcp Mg, hcp Hf and N₂ molecules.", "Our list of phases has no other structure of this formula, so none was compared."], "structure": {"cell": {"a": 5.507, "b": 9.549, "c": 5.511, "beta": 109.57}, "sites": [["Mg", "2a", 0, 0, 0], ["Hf", "2d", 0, 0.5, 0.5], ["Hf", "4g", 0, 0.3342, 0], ["Hf", "4h", 0, 0.1628, 0.5], ["N", "4i", 0.2468, 0, 0.7559], ["N", "8j", 0.2481, 0.1651, 0.2501]], "relaxed_in": "r²SCAN", "before_relaxation": {"source": "a calculated one from the Alexandria database", "space_group": "C2/m", "cell": {"a": 5.527, "b": 9.562, "c": 5.535, "beta": 109.46}, "sites": [["Mg", "2a", 0, 0, 0], ["Hf", "2d", 0, 0.5, 0.5], ["Hf", "4g", 0, 0.3341, 0], ["Hf", "4h", 0, 0.1629, 0.5], ["N", "4i", 0.2466, 0, 0.7562], ["N", "8j", 0.2482, 0.1657, 0.2505]]}}, "values": {"formation_energy_eV_per_atom": -1.834, "energy_above_hull_meV_per_atom": 22, "cohesive_energy_eV_per_atom": 7.02, "band_gap_eV": 0.0, "states_at_fermi_level_per_eV_per_atom": 0.23, "unenhanced_sommerfeld_coefficient_mJ_per_K2_per_mol_of_atoms": 0.54, "density_g_per_cm3": 12.17, "volume_Å3_per_atom": 11.38, "magnetic_order": "none", "formation_energy_with_spin_orbit_eV_per_atom": -1.829, "band_gap_with_spin_orbit_eV": 0.0, "states_at_fermi_level_with_spin_orbit_per_eV_per_atom": 0.23, "dimensions_of_bonding": 3, "is_polar": false, "nearest_neighbours_Å": {"Mg–N": 2.21, "Hf–N": 2.23}, "neighbours": {"Mg": "6 N (2 at 2.21 and 4 at 2.23 Å) [MgN₆ octahedron]", "Hf1": "6 N (4 at 2.24 and 2 at 2.29 Å), 10 Hf (4 at 3.16, 4 at 3.18 and 2 at 3.22 Å) and 2 Mg at 3.18 Å [HfN₆ octahedron]", "Hf2": "6 N (2 at 2.24 and 4 at 2.26 Å), 9 Hf at 3.17 to 3.20 Å and 3 Mg (2 at 3.18 and 1 at 3.19 Å) [HfN₆ octahedron]", "Hf3": "6 N (2 at 2.23, 2 at 2.24 and 2 at 2.29 Å), 10 Hf at 3.11 to 3.22 Å and 2 Mg at 3.16 Å [HfN₆ octahedron]", "N1": "1 Mg at 2.21 Å and 5 Hf (2 at 2.23, 2 at 2.24 and 1 at 2.29 Å)", "N2": "1 Mg at 2.23 Å and 5 Hf (2 at 2.24, 2 at 2.26 and 1 at 2.29 Å)"}, "lowest_mixture_of_other_formulas": [{"formula": "MgHf3N4", "space_group": "Pm-3m", "share_of_atoms": 0.667, "formation_energy_eV_per_atom": -1.826, "structure_is_from": "Alexandria"}, {"formula": "HfN", "space_group": "P6_3/mmc", "share_of_atoms": 0.333, "formation_energy_eV_per_atom": -1.918, "structure_is_from": "OQMD"}], "energy_above_that_mixture_meV_per_atom": 22}, "notes_on_the_results": {"notes": ["Through its 6 N, Mg shares edges with 12 Hf, and corners with 6 Hf. Through their 6 N, Hf1 and Hf3 each share edges with 2 Mg and 10 Hf, and corners with 2 Mg and 4 Hf (Hf–N–Hf 178 to 180°). Through its 6 N, Hf2 shares edges with 3 Mg and 9 Hf, and corners with 6 Hf (Hf–N–Hf 178 to 180°).", "The HfN in the mixture lies 39 meV per atom below a measured form, which is in space group Fm-3m (COD 1539063).", "The relaxed crystal is itself among the listed phases, one from Alexandria.", "No lower state came from starting with parallel spins."]}, "run_times": {"relaxation_and_ground_state": ["The learned potential PET-MAD, first guess at the structure, which DFT may not use (12 atoms): 13 s on 4 vCPUs (Intel Xeon).", "r²SCAN single point, 2 runs (12 atoms): 14 s (4×4×4 k-mesh, spin-polarised) and 15 s (294 k-points, light settings) on 4 vCPUs (AMD EPYC).", "r²SCAN single point, 3 runs (12 atoms): from 11 s (294 k-points, spin-polarised, light settings) to 15 s (9×9×9 k-mesh) on 16 vCPUs, summing to 38 s.", "r²SCAN relaxation, 2 runs (12 atoms): 16 s (288 k-points, 5 steps) and 21 s (9×9×9 k-mesh, 4 steps) on 16 vCPUs (AMD EPYC).", "r²SCAN single point with band energies (12 atoms, 288 k-points, bands at 476 k-points): 19 s on 16 vCPUs (AMD EPYC).", "r²SCAN single point with density of states (12 atoms, 135 k-points, 1,080-point k-mesh for the density of states): 14 s on 16 vCPUs (AMD EPYC).", "r²SCAN+SOC single point with density of states (12 atoms, 135 k-points, 1,080-point k-mesh for the density of states): 45 s on 16 vCPUs (AMD EPYC).", "Together these used 44 vCPU-minutes."]}}